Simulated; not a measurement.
{"formula": "Y2TiCo2", "space_group": "Immm", "property": "Bader charges", "method": {"name": "r²SCAN, with Bader's analysis of the density", "program": "our DFT code", "known_error": "In our tests on over 100 crystals, our DFT code's and VASP's mean charges of an element differed by 0.01 e in the median, and by about 0.3 e at most, in perchlorates, where our DFT code's match a calculation with all the electrons."}, "notes": ["A Bader charge is not an oxidation state: in a salt it's usually smaller, and in an alloy it also counts how the atoms share the space.", "Our own script averages the atoms' charges, and gives any maximum of the density on a bond between two like atoms of a non-metal or metalloid to those atoms.", "Electrons between the atoms, as in an electride, count as an atom's unless the density has a maximum there.", "The remaining notes are on the crystal's structure and ground state.", "r²SCAN puts the magnetic metals Cr, Fe and Co too low in energy beside many of their compounds, so one that has been made can seem unstable, most of all where that element is among its competing phases.", "r²SCAN can give a metal moments that are too large, or that the real one lacks, and can choose the wrong order."], "caution": "The crystal's structure or ground state is in some doubt; see the notes after the results.", "values": {"mean_charges_e": {"Y": 1.42, "Ti": 0.55, "Co": -1.7}, "mean_basin_volumes_Å3": {"Y": 16.9, "Ti": 16.6, "Co": 23.1}}, "structure": {"cell": {"a": 3.831, "b": 5.532, "c": 9.127}, "sites": [["Y", "4i", 0, 0, 0.2981], ["Ti", "2b", 0, 0.5, 0.5], ["Co", "4g", 0, 0.2837, 0]], "relaxed_in": "r²SCAN", "starting_structure": "a calculated one from the Alexandria database"}, "ground_state": {"method": "r²SCAN", "program": "our DFT code", "energy_above_hull_meV_per_atom": 129, "magnetic_order": "antiferromagnetic", "kind_of_order_is_decided_in_this_method": false}, "notes_on_the_results": {"notes": ["The remaining notes are on the crystal's structure and ground state.", "The magnetic order is undecided, since the lowest states are too close to rank with confidence."]}, "run_times": {"this_property": ["Our DFT code, r²SCAN single point with Bader charges (10 atoms, 480 k-points, spin-polarised): 64 s on 16 vCPUs (AMD EPYC)."]}}